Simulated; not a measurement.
{"formula": "Hf3NbB4", "space_group": "Amm2", "property": "optical response and colour of a metal", "method": {"name": "r²SCAN", "program": "dft", "known_error": "In our tests on 21 metals, its reflectance near 633 nm missed the measured one by 4 percentage points in the median, but by 19 to 28 in copper, TiN and AuAl₂, and in an earlier test by 38 in VN."}, "notes": ["The spectrum is that of independent particles, without local fields or spin–orbit coupling. The free electrons' damping isn't calculated, but taken as 0.1 eV. The transitions between bands are smeared by 0.1 eV, and their lifetimes, which would smooth peaks and dips, are left out.", "A reflectance is a flat surface's at normal incidence, and the colour is that of its mirror reflection in daylight. They and ε are means over polarisations. The film is free-standing and has that mean ε, and the sunlight is AM1.5G. The sphere is far smaller than the wavelength, and a value for a range is a mean over photon energy. The dip is the lowest clear local minimum from 390 to 750 nm, and its place is only rough.", "The lowest plasmon is taken as the first energy at which ε₁ rises through zero with an ε₂ under 2, or under 5 if that zero is sharp. The strongest peak of energy loss can lie far higher. Over 8 eV ε₁ often grazes zero, so the plasmon can be many eV wide, and another zero could have counted. Its energy hasn't been tested against measurement."], "structure": {"cell": {"a": 6.392, "b": 3.447, "c": 9.075}, "sites": [["Hf", "2a", 0, 0, 0], ["Hf", "4c", 0.252, 0, 0.2884], ["Nb", "2b", 0.5, 0, 0.0031], ["B", "2a", 0, 0, 0.6981], ["B", "2b", 0.5, 0, 0.6952], ["B", "4c", 0.2529, 0, 0.5853]], "relaxed_in": "r²SCAN", "starting_structure": "a calculated one, made by putting other elements into a structure from the Materials Project or the Crystallography Open Database and relaxing it with the learned potential PET-OMat"}, "values": {"unscreened_plasma_energy_of_free_electrons_eV": 4.7, "least_unscreened_plasma_energy_over_polarisations_eV": 3.61, "polarisation_of_plasmon_and_onset": "along a", "lowest_plasmon_eV": 21.12, "interband_onset_eV": null, "reflectance_percent": {"450 nm": 40, "550 nm": 47, "633 nm": 50, "650 nm": 50}, "permittivity_at_633_nm": {"ε1": 6.2, "ε2": 19}, "dip_in_reflectance": {"wavelength_nm": 420, "reflectance_percent": 39}, "interband_ε2": {"0.5 eV": 18, "0.75 eV": 15, "1 eV": 13, "1.25 eV": 13, "1.5 eV": 13, "2 eV": 18, "3 eV": 12, "5 eV": 10}, "colour_CIELAB": {"L*": 74, "a*": 0, "b*": 7, "C*": 7}, "sunlight_absorbed_by_an_opaque_piece_percent": 49, "daylight_through_a_10_nm_film_percent": 28, "width_of_hyperbolic_range_eV": 0.0, "absorption_of_a_small_sphere_in_water_um2_per_um3": {"400 to 700 nm": 14, "700 to 1350 nm": 5.5}, "mean_interband_ε2_from_800_to_2500_nm": 14}, "ground_state": {"method": "r²SCAN", "program": "dft", "energy_above_hull_meV_per_atom": 23, "magnetic_order": "none"}, "notes_on_the_results": {"notes": ["The free electrons' plasma energy is 4.70 eV (6.3 along a, 3.7 along b and 3.6 along c). The plasmon is given for light polarised along a, where the crystal conducts best. That polarisation's ε₁ first rises through zero at 2.39 eV, but with an ε₂ of 9.6 that is too damped to count as a plasmon. The lowest zero that is sharp, or has little loss, is the plasmon at 21.12 eV.", "Up to 8 eV, the mean ε₂ of the transitions between bands has a local peak of 19 at 1.9 eV. For light polarised along a, the ε₂ of the transitions between bands is already over 1 at 0.3 eV, the lowest energy that is looked at, so no onset is given. A clear window, in which it stays under 1 just above the plasmon, is looked for only where the plasmon lies under 5 eV.", "At 633 nm, by axis, ε is −1.6 + 11i along a, 12 + 22i along b and 8.0 + 23i along c. Depending on the polarisation, it reflects 47% along a, 50% along b and 52% along c, a contrast of 4 points by the unrounded values.", "The absorption of a small sphere of it in water has no strong, clear peak between 0.5 and 5 eV, but rises to 42 μm² per μm³ by 5 eV. The sphere's plasmon needs ε₁ near −3.5 and a small ε₂.", "From 0.76 eV to 2.38 eV, ε₁ is negative for one polarisation and positive for another, and that is the widest of several such stretches. But to count as hyperbolic it has to be larger in size than ε₂ in both, and no such range is 0.05 eV wide. Within that stretch it comes nearest at 1.42 eV, where ε is −11 + 11i along a, 14 + 14i along b and 14 + 14i along c."]}, "run_times": {"this_property": ["r²SCAN single point with independent-particle optics (8 atoms, 600 k-points, 300-point k-mesh for the optics, 106 bands, k·p interpolation between the k-points): 81 s on 4 vCPUs (AMD EPYC)."]}}